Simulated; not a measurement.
{"material": "RuAl(110) on OsB₂(110) (ruthenium diboride structure)", "family": "metal films on ceramics with which they would react", "design": {"metal": "RuAl(110)", "substrate": "OsB2(110)"}, "interface": "RuAl(110) on OsB₂(110) (ruthenium diboride structure)", "metal_structure": "caesium chloride", "model": "A clean film on a clean face, at 0 K. It is strained to a common cell with at least six of its atoms to a layer, and never to a smaller one or a multiple of that, even where the two lattices match, so it usually meets the face at many different sites. The work of adhesion is the work to part them, or twice the metal's surface energy if that is less. The contact angle follows from it by the Young–Dupré equation.", "method": "r²SCAN+rVV10 with PAW at 450 eV, in the DFT code. The learned potential PET-MAD searched for the face's reconstruction and the film's placing, and DFT relaxed the lowest that it found, with the ceramic's lower half held and the film's outer layers rigid. There is no dipole correction. Each material's crystal and surface energy, and an insulator's band edges, were calculated once beforehand, and aren't among this design's timed runs.", "check_against_measurements": {"summary": "This method failed its check. On 45 pairs that would react, changes in the work of adhesion were 1.3 J/m² from those of liquid drops, mostly read at second hand, where 0.45 was allowed and predicting none gives 0.94. Under half of the large changes had the right sign. The drops' works were divided by 0.78, for temperature. A real drop lies on the products of its reaction, while this film lies on the unreacted crystal. The angle was not scored, and the height and any barrier are unchecked.", "properties": {}}, "warnings": ["The film is perfectly ordered, and none of its elements is let gather at a face. Its contact angle is only formal."], "work_of_adhesion_J_per_m2": 4.11, "work_to_part_J_per_m2": 4.11, "work_to_part_before_sides_relax_J_per_m2": 4.69, "work_to_part_by_PET_MAD_J_per_m2": 3.6, "given_back_as_sides_relax_J_per_m2": {"film": 0.22, "ceramic": 0.36}, "contact_angle_degrees": 59, "metal_surface_energy_J_per_m2": 2.7, "ceramic_surface_energy_mean_of_both_faces_J_per_m2": 2.48, "first_layer_above_highest_ceramic_atom_angstrom": 1.73, "first_layer_to_nearest_ceramic_atom": {"Al–B": {"least_angstrom": 2.2, "mean_angstrom": 2.41, "film_atoms": 9, "film_atoms_near_the_least": 7, "near_means_within_angstrom": 0.35}, "Al–Os": {"least_angstrom": 2.62, "mean_angstrom": 2.84, "film_atoms": 9, "film_atoms_near_the_least": 7, "near_means_within_angstrom": 0.35}, "Ru–B": {"least_angstrom": 2.04, "mean_angstrom": 2.2, "film_atoms": 9, "film_atoms_near_the_least": 8, "near_means_within_angstrom": 0.35}, "Ru–Os": {"least_angstrom": 2.61, "mean_angstrom": 2.78, "film_atoms": 9, "film_atoms_near_the_least": 9, "near_means_within_angstrom": 0.35}}, "in_the_top_angstrom_of_a_cell_of_the_bare_face": "4 B and 2 Os", "area_angstrom2": 111.7, "film_principal_strains": [0.0637, -0.0695], "angle_as_laid_between_film_shortest_in_plane_bond_and_face_shortest_repeat_degrees": 22.0, "k_mesh": [5, 2, 1], "crystals": ["OsB₂ is indexed in Pmmn, with a = 2.871 Å, b = 4.674 Å, c = 4.071 Å, as DFT relaxed it. It started from the Crystallography Open Database's entry 1510804, which PET-MAD relaxed first.", "RuAl is indexed in Pm-3m, with a = 2.977 Å, as DFT relaxed it. It started from the Crystallography Open Database's entry 1527371, which PET-MAD relaxed first."], "structure_relaxed_by_PET_MAD": {"cell_angstrom": [[-5.485, 0.0, 0.0], [0.0, -20.357, 0.0], [0.0, 0.0, 27.536]], "elements": ["B", "B", "B", "B", "B", "B", "B", "B", "B", "B", "Os", "Os", "Os", "Os", "Os", "Os", "Os", "Os", "Os", "Os", "B", "B", "B", "B", "B", "B", "B", "B", "B", "B", "B", "B", "B", "B", "B", "B", "B", "B", "B", "B", "Os", "Os", "Os", "Os", "Os", "Os", "Os", "Os", "Os", "Os", "B", "B", "B", "B", "B", "B", "B", "B", "B", "B", "B", "B", "B", "B", "B", "B", "B", "B", "B", "B", "Os", "Os", "Os", "Os", "Os", "Os", "Os", "Os", "Os", "Os", "B", "B", "B", "B", "B", "B", "B", "B", "B", "B", "B", "B", "B", "B", "B", "B", "B", "B", "B", "B", "Os", "Os", "Os", "Os", "Os", "Os", "Os", "Os", "Os", "Os", "B", "B", "B", "B", "B", "B", "B", "B", "B", "B", "Al", "Al", "Al", "Al", "Al", "Al", "Al", "Al", "Al", "Ru", "Ru", "Ru", "Ru", "Ru", "Ru", "Ru", "Ru", "Ru", "Al", "Al", "Al", "Al", "Al", "Al", "Al", "Al", "Al", "Ru", "Ru", "Ru", "Ru", "Ru", "Ru", "Ru", "Ru", "Ru", "Al", "Al", "Al", "Al", "Al", "Al", "Al", "Al", "Al", "Ru", "Ru", "Ru", "Ru", "Ru", "Ru", "Ru", "Ru", "Ru", "Al", "Al", "Al", "Al", "Al", "Al", "Al", "Al", "Al", "Ru", "Ru", "Ru", "Ru", "Ru", "Ru", "Ru", "Ru", "Ru"], "positions_angstrom": [[-1.711, -14.81, 5.5], [-1.711, -10.739, 5.5], [-1.711, -6.668, 5.5], [-1.711, -2.596, 5.5], [-1.711, -18.882, 5.5], [-4.453, -13.69, 5.5], [-4.453, -9.619, 5.5], [-4.453, -5.548, 5.5], [-4.453, -1.476, 5.5], [-4.453, -17.761, 5.5], [-2.544, -12.838, 5.966], [-2.544, -8.766, 5.966], [-2.544, -4.695, 5.966], [-2.544, -0.624, 5.966], [-2.544, -16.909, 5.966], [-5.286, -15.663, 5.967], [-5.286, -11.592, 5.967], [-5.286, -7.52, 5.967], [-5.286, -3.449, 5.967], [-5.286, -19.734, 5.967], [-0.574, -13.67, 6.246], [-0.574, -9.599, 6.246], [-0.574, -5.528, 6.246], [-0.574, -1.456, 6.246], [-0.574, -17.742, 6.246], [-3.316, -14.83, 6.247], [-3.316, -10.759, 6.247], [-3.316, -6.688, 6.247], [-3.316, -2.616, 6.247], [-3.316, -18.901, 6.247], [-0.205, -14.808, 7.864], [-0.205, -10.737, 7.864], [-0.205, -6.666, 7.864], [-0.205, -2.594, 7.864], [-0.205, -18.88, 7.864], [-2.948, -13.691, 7.864], [-2.948, -9.62, 7.864], [-2.948, -5.548, 7.864], [-2.948, -1.477, 7.864], [-2.948, -17.762, 7.864], [-0.978, -12.835, 8.377], [-0.978, -8.764, 8.377], [-0.978, -4.693, 8.377], [-0.978, -0.621, 8.377], [-0.978, -16.907, 8.377], [-3.72, -15.663, 8.376], [-3.72, -11.592, 8.376], [-3.72, -7.521, 8.376], [-3.72, -3.449, 8.376], [-3.72, -19.735, 8.376], [-4.494, -13.685, 8.829], [-4.494, -9.614, 8.829], [-4.494, -5.542, 8.829], [-4.494, -1.471, 8.829], [-4.494, -17.756, 8.829], [-1.752, -14.814, 8.829], [-1.752, -10.743, 8.829], [-1.752, -6.672, 8.829], [-1.752, -2.6, 8.829], [-1.752, -18.886, 8.829], [-4.142, -14.808, 10.328], [-4.147, -10.729, 10.331], [-4.175, -6.665, 10.323], [-4.207, -2.601, 10.325], [-4.155, -18.889, 10.35], [-1.398, -13.687, 10.321], [-1.408, -9.613, 10.333], [-1.438, -5.544, 10.322], [-1.46, -1.484, 10.326], [-1.398, -17.764, 10.353], [-4.938, -12.839, 10.788], [-4.924, -8.766, 10.833], [-4.971, -4.703, 10.808], [-4.996, -0.644, 10.798], [-4.904, -16.92, 10.84], [-2.178, -15.661, 10.811], [-2.183, -11.575, 10.8], [-2.216, -7.515, 10.778], [-2.251, -3.462, 10.806], [-2.196, -19.718, 10.852], [-2.948, -13.681, 11.257], [-2.956, -9.615, 11.303], [-2.998, -5.564, 11.278], [-3.017, -1.483, 11.259], [-2.946, -17.748, 11.349], [-0.203, -14.794, 11.295], [-0.214, -10.74, 11.296], [-0.25, -6.66, 11.265], [-0.288, -2.606, 11.299], [-0.209, -18.882, 11.35], [-2.551, -14.78, 12.783], [-2.579, -10.704, 12.836], [-2.641, -6.665, 12.799], [-2.736, -2.619, 12.786], [-2.603, -18.867, 12.875], [-5.329, -13.678, 12.843], [-5.308, -9.632, 12.808], [-5.423, -5.55, 12.807], [-5.445, -1.501, 12.83], [-5.273, -17.78, 12.872], [-3.341, -12.759, 13.108], [-3.318, -8.711, 13.264], [-3.433, -4.702, 13.221], [-3.504, -0.648, 13.171], [-3.283, -16.822, 13.343], [-0.552, -15.694, 13.201], [-0.606, -11.621, 13.213], [-0.661, -7.567, 13.184], [-0.787, -3.466, 13.246], [-0.671, -19.74, 13.32], [-1.51, -13.763, 13.891], [-1.366, -9.657, 13.817], [-1.536, -5.578, 13.78], [-1.602, -1.474, 13.721], [-1.367, -17.713, 13.786], [-4.091, -14.66, 13.786], [-4.172, -10.699, 13.82], [-4.286, -6.657, 13.752], [-4.333, -2.685, 13.782], [-4.088, -18.966, 13.932], [-4.271, -15.589, 15.776], [-5.894, -13.253, 15.787], [-7.885, -17.731, 15.823], [-3.857, -22.239, 15.792], [-5.799, -20.077, 15.894], [-7.599, -24.547, 15.679], [-4.101, -29.131, 15.748], [-5.762, -26.848, 15.684], [-7.744, -31.415, 15.683], [-6.974, -15.493, 15.635], [-3.211, -13.394, 15.643], [-5.219, -17.816, 15.325], [-6.63, -22.334, 15.668], [-3.032, -20.007, 15.656], [-4.804, -24.464, 15.526], [-6.898, -29.09, 15.658], [-3.035, -26.814, 15.404], [-4.983, -31.388, 15.729], [-5.937, -16.651, 17.772], [-7.741, -14.397, 17.85], [-4.063, -18.909, 17.792], [-5.782, -23.471, 17.824], [-7.645, -21.18, 17.833], [-3.985, -25.713, 17.728], [-5.907, -30.221, 17.81], [-7.735, -27.954, 17.829], [-4.059, -32.508, 17.809], [-5.026, -14.399, 17.832], [-6.848, -32.491, 17.828], [-3.209, -16.642, 17.828], [-4.903, -21.185, 17.845], [-6.794, -18.893, 17.816], [-3.056, -23.454, 17.804], [-4.945, -27.966, 17.78], [-6.731, -25.716, 17.75], [-3.146, -30.242, 17.817], [-4.046, -15.528, 19.931], [-5.874, -13.266, 19.931], [-7.703, -17.79, 19.931], [-4.046, -22.314, 19.931], [-5.874, -20.052, 19.931], [-7.703, -24.575, 19.931], [-4.046, -29.099, 19.931], [-5.874, -26.837, 19.931], [-7.703, -31.361, 19.931], [-6.789, -15.528, 19.931], [-3.132, -13.266, 19.931], [-4.96, -17.79, 19.931], [-6.789, -22.314, 19.931], [-3.132, -20.052, 19.931], [-4.96, -24.575, 19.931], [-6.789, -29.099, 19.931], [-3.132, -26.837, 19.931], [-4.96, -31.361, 19.931], [-5.874, -16.659, 22.036], [-7.703, -14.397, 22.036], [-4.046, -18.921, 22.036], [-5.874, -23.444, 22.036], [-7.703, -21.183, 22.036], [-4.046, -25.706, 22.036], [-5.874, -30.23, 22.036], [-7.703, -27.968, 22.036], [-4.046, -32.492, 22.036], [-4.96, -14.397, 22.036], [-6.789, -32.492, 22.036], [-3.132, -16.659, 22.036], [-4.96, -21.183, 22.036], [-6.789, -18.921, 22.036], [-3.132, -23.444, 22.036], [-4.96, -27.968, 22.036], [-6.789, -25.706, 22.036], [-3.132, -30.23, 22.036]]}, "structure_relaxed_by_DFT": {"cell_angstrom": [[-5.485, 0.0, 0.0], [0.0, -20.357, 0.0], [0.0, 0.0, 27.536]], "elements": ["B", "B", "B", "B", "B", "B", "B", "B", "B", "B", "Os", "Os", "Os", "Os", "Os", "Os", "Os", "Os", "Os", "Os", "B", "B", "B", "B", "B", "B", "B", "B", "B", "B", "B", "B", "B", "B", "B", "B", "B", "B", "B", "B", "Os", "Os", "Os", "Os", "Os", "Os", "Os", "Os", "Os", "Os", "B", "B", "B", "B", "B", "B", "B", "B", "B", "B", "B", "B", "B", "B", "B", "B", "B", "B", "B", "B", "Os", "Os", "Os", "Os", "Os", "Os", "Os", "Os", "Os", "Os", "B", "B", "B", "B", "B", "B", "B", "B", "B", "B", "B", "B", "B", "B", "B", "B", "B", "B", "B", "B", "Os", "Os", "Os", "Os", "Os", "Os", "Os", "Os", "Os", "Os", "B", "B", "B", "B", "B", "B", "B", "B", "B", "B", "Al", "Al", "Al", "Al", "Al", "Al", "Al", "Al", "Al", "Ru", "Ru", "Ru", "Ru", "Ru", "Ru", "Ru", "Ru", "Ru", "Al", "Al", "Al", "Al", "Al", "Al", "Al", "Al", "Al", "Ru", "Ru", "Ru", "Ru", "Ru", "Ru", "Ru", "Ru", "Ru", "Al", "Al", "Al", "Al", "Al", "Al", "Al", "Al", "Al", "Ru", "Ru", "Ru", "Ru", "Ru", "Ru", "Ru", "Ru", "Ru", "Al", "Al", "Al", "Al", "Al", "Al", "Al", "Al", "Al", "Ru", "Ru", "Ru", "Ru", "Ru", "Ru", "Ru", "Ru", "Ru"], "positions_angstrom": [[-1.711, -14.81, 5.5], [-1.711, -10.739, 5.5], [-1.711, -6.668, 5.5], [-1.711, -2.596, 5.5], [-1.711, -18.882, 5.5], [-4.453, -13.69, 5.5], [-4.453, -9.619, 5.5], [-4.453, -5.548, 5.5], [-4.453, -1.476, 5.5], [-4.453, -17.761, 5.5], [-2.544, -12.838, 5.966], [-2.544, -8.766, 5.966], [-2.544, -4.695, 5.966], [-2.544, -0.624, 5.966], [-2.544, -16.909, 5.966], [-5.286, -15.663, 5.967], [-5.286, -11.592, 5.967], [-5.286, -7.52, 5.967], [-5.286, -3.449, 5.967], [-5.286, -19.734, 5.967], [-0.574, -13.67, 6.246], [-0.574, -9.599, 6.246], [-0.574, -5.528, 6.246], [-0.574, -1.456, 6.246], [-0.574, -17.742, 6.246], [-3.316, -14.83, 6.247], [-3.316, -10.759, 6.247], [-3.316, -6.688, 6.247], [-3.316, -2.616, 6.247], [-3.316, -18.901, 6.247], [-0.205, -14.808, 7.864], [-0.205, -10.737, 7.864], [-0.205, -6.666, 7.864], [-0.205, -2.594, 7.864], [-0.205, -18.88, 7.864], [-2.948, -13.691, 7.864], [-2.948, -9.62, 7.864], [-2.948, -5.548, 7.864], [-2.948, -1.477, 7.864], [-2.948, -17.762, 7.864], [-0.978, -12.835, 8.377], [-0.978, -8.764, 8.377], [-0.978, -4.693, 8.377], [-0.978, -0.621, 8.377], [-0.978, -16.907, 8.377], [-3.72, -15.663, 8.376], [-3.72, -11.592, 8.376], [-3.72, -7.521, 8.376], [-3.72, -3.449, 8.376], [-3.72, -19.735, 8.376], [-4.494, -13.685, 8.829], [-4.494, -9.614, 8.829], [-4.494, -5.542, 8.829], [-4.494, -1.471, 8.829], [-4.494, -17.756, 8.829], [-1.752, -14.814, 8.829], [-1.752, -10.743, 8.829], [-1.752, -6.672, 8.829], [-1.752, -2.6, 8.829], [-1.752, -18.886, 8.829], [-4.149, -14.797, 10.31], [-4.16, -10.72, 10.317], [-4.18, -6.66, 10.309], [-4.21, -2.589, 10.315], [-4.166, -18.878, 10.338], [-1.408, -13.698, 10.306], [-1.414, -9.624, 10.316], [-1.445, -5.555, 10.307], [-1.458, -1.491, 10.316], [-1.413, -17.767, 10.343], [-4.942, -12.831, 10.776], [-4.935, -8.758, 10.821], [-4.976, -4.697, 10.802], [-4.998, -0.637, 10.794], [-4.917, -16.898, 10.812], [-2.188, -15.66, 10.796], [-2.184, -11.589, 10.787], [-2.217, -7.524, 10.762], [-2.245, -3.463, 10.803], [-2.202, -19.726, 10.83], [-2.945, -13.679, 11.255], [-2.954, -9.627, 11.286], [-2.997, -5.569, 11.262], [-3.009, -1.49, 11.265], [-2.961, -17.753, 11.328], [-0.195, -14.782, 11.274], [-0.209, -10.741, 11.289], [-0.244, -6.66, 11.262], [-0.281, -2.599, 11.296], [-0.209, -18.868, 11.329], [-2.577, -14.784, 12.781], [-2.591, -10.702, 12.832], [-2.636, -6.66, 12.8], [-2.734, -2.603, 12.797], [-2.614, -18.874, 12.883], [-5.32, -13.679, 12.844], [-5.323, -9.634, 12.819], [-5.426, -5.555, 12.808], [-5.459, -1.495, 12.851], [-5.291, -17.77, 12.893], [-3.338, -12.742, 13.09], [-3.312, -8.695, 13.205], [-3.413, -4.689, 13.193], [-3.505, -0.63, 13.136], [-3.312, -16.83, 13.305], [-0.557, -15.679, 13.134], [-0.615, -11.63, 13.19], [-0.67, -7.576, 13.156], [-0.795, -3.475, 13.211], [-0.674, -19.754, 13.275], [-1.481, -13.758, 13.823], [-1.38, -9.655, 13.794], [-1.52, -5.576, 13.762], [-1.62, -1.449, 13.785], [-1.366, -17.687, 13.783], [-4.075, -14.664, 13.793], [-4.172, -10.681, 13.824], [-4.284, -6.665, 13.729], [-4.347, -2.677, 13.772], [-4.094, -18.969, 13.92], [-4.28, -15.616, 15.761], [-5.898, -13.278, 15.762], [-7.874, -17.76, 15.811], [-3.767, -22.273, 15.777], [-5.782, -20.127, 15.851], [-7.612, -24.579, 15.66], [-4.142, -29.164, 15.687], [-5.744, -26.839, 15.655], [-7.726, -31.438, 15.644], [-6.954, -15.52, 15.577], [-3.227, -13.428, 15.624], [-5.185, -17.879, 15.346], [-6.58, -22.395, 15.67], [-2.994, -20.043, 15.601], [-4.777, -24.459, 15.484], [-6.925, -29.057, 15.631], [-3.038, -26.851, 15.368], [-4.965, -31.423, 15.724], [-5.948, -16.678, 17.741], [-7.728, -14.426, 17.804], [-4.067, -18.931, 17.752], [-5.754, -23.501, 17.813], [-7.62, -21.206, 17.792], [-3.992, -25.733, 17.705], [-5.918, -30.242, 17.768], [-7.762, -27.974, 17.812], [-4.036, -32.548, 17.782], [-5.042, -14.419, 17.793], [-6.851, -32.514, 17.781], [-3.217, -16.661, 17.782], [-4.876, -21.214, 17.794], [-6.793, -18.927, 17.772], [-3.047, -23.48, 17.786], [-4.952, -27.997, 17.731], [-6.733, -25.738, 17.711], [-3.143, -30.27, 17.751], [-4.046, -15.552, 19.874], [-5.874, -13.291, 19.874], [-7.703, -17.814, 19.874], [-4.046, -22.338, 19.874], [-5.874, -20.076, 19.874], [-7.703, -24.6, 19.874], [-4.046, -29.124, 19.874], [-5.874, -26.862, 19.874], [-7.703, -31.385, 19.874], [-6.789, -15.552, 19.874], [-3.132, -13.29, 19.874], [-4.96, -17.814, 19.874], [-6.789, -22.338, 19.874], [-3.132, -20.076, 19.874], [-4.96, -24.6, 19.874], [-6.789, -29.124, 19.874], [-3.132, -26.862, 19.874], [-4.96, -31.385, 19.874], [-5.874, -16.683, 21.979], [-7.703, -14.422, 21.979], [-4.046, -18.945, 21.979], [-5.874, -23.469, 21.979], [-7.703, -21.207, 21.979], [-4.046, -25.731, 21.979], [-5.874, -30.254, 21.979], [-7.703, -27.993, 21.979], [-4.046, -32.516, 21.979], [-4.96, -14.422, 21.979], [-6.789, -32.516, 21.979], [-3.132, -16.683, 21.979], [-4.96, -21.207, 21.979], [-6.789, -18.945, 21.979], [-3.132, -23.469, 21.979], [-4.96, -27.993, 21.979], [-6.789, -25.731, 21.979], [-3.132, -30.254, 21.979]]}, "notes_on_the_results": {"warnings": ["The ceramic's top, from which the height is taken, is at its highest B, and 0.26 Å above the bare face's. Of the atoms in its outer 1 Å, 9 of 20 B have risen by 0.10 to 0.26 Å, 1 of 10 Os has risen by 0.12 Å and 4 of 20 B have sunk by 0.10 to 0.13 Å. The rest have kept their heights within 0.1 Å.", "By PET-MAD's energies of known phases, these two would react, by 0.05 eV an atom. This is their contact before any new phase has grown."]}, "run_times": ["search of a film's placings with PET-MAD (192 atoms): 134 s on 16 vCPUs (AMD EPYC).", "r²SCAN+rVV10 relaxation of a slab, 5 runs (72 to 192 atoms): 81 to 956 s each on 16 vCPUs (Intel Xeon)."]}